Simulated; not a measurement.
{"formula": "C14H11Cl2NO", "space_group": "Cc", "property": "spin–orbit splittings at the band edges", "method": {"name": "r²SCAN with spin–orbit coupling", "program": "dft", "known_error": "In our tests on 11 semiconductors with no atom heavier than tellurium, r²SCAN's split-off energies were typically 5% under the measured ones (in Carrier and Wei, arXiv:cond-mat/0403409), while its gaps are usually too narrow, and its spin splittings have had only one test against measurement (Sakano et al., arXiv:1205.3005)."}, "notes": ["The bands, and so the gap, were made self-consistent with spin–orbit coupling, with no atom moved.", "Coordinates of k are in the reciprocal axes of the conventional cell.", "The remaining notes are on the crystal's structure and ground state.", "In a crystal of molecules, the gap in r²SCAN+rVV10 was typically 35 to 45% narrower than by G₀W₀ in our tests."], "values": {"r²SCAN_gap_without_the_coupling_eV": 3.68, "r²SCAN_gap_with_the_coupling_eV": 3.68, "valence_top_at": "zone-boundary point k = (1, 0, 0)", "conduction_bottom_at": "near k = (0, 0.5, 0)", "valence_spin_splitting_meV": 0, "valence_spin_splitting_coefficient_α_eV_Å": "under 0.05", "conduction_spin_splitting_meV": 0, "conduction_spin_splitting_coefficient_α_eV_Å": "under 0.05"}, "structure": {"cell": {"a": 22.365, "b": 5.834, "c": 9.52, "beta": 103.54}, "sites": [["C", "4a", 0, 0.0018, 0], ["C", "4a", 0.0248, 0.3232, 0.8653], ["C", "4a", 0.0425, 0.1572, 0.9722], ["C", "4a", 0.1097, 0.4128, 0.4487], ["C", "4a", 0.1481, 0.0948, 0.3147], ["C", "4a", 0.1605, 0.2858, 0.4048], ["C", "4a", 0.195, 0.0347, 0.7819], ["C", "4a", 0.2217, 0.3482, 0.4601], ["C", "4a", 0.2553, 0.0328, 0.3394], ["C", "4a", 0.2696, 0.2242, 0.4273], ["C", "4a", 0.4226, 0.3289, 0.3094], ["C", "4a", 0.4396, 0.4898, 0.4192], ["C", "4a", 0.4457, 0.0079, 0.664], ["C", "4a", 0.4645, 0.1679, 0.2806], ["H", "4a", 0.0141, 0.1261, 0.5835], ["H", "4a", 0.0774, 0.4902, 0.7391], ["H", "4a", 0.0901, 0.1515, 0.0321], ["H", "4a", 0.1006, 0.0435, 0.2727], ["H", "4a", 0.1844, 0.1862, 0.7149], ["H", "4a", 0.3169, 0.2758, 0.4697], ["H", "4a", 0.3757, 0.3253, 0.2447], ["H", "4a", 0.3977, -0.0145, 0.6081], ["H", "4a", 0.406, 0.3899, 0.9413], ["H", "4a", 0.4518, 0.1816, 0.7084], ["H", "4a", 0.4735, -0.002, 0.5835], ["O", "4a", 0.1062, 0.4133, 0.5761], ["N", "4a", 0.0698, 0.4799, 0.8406], ["Cl", "4a", 0.2394, 0.4142, 0.0711], ["Cl", "4a", 0.315, 0.1274, 0.8024]], "relaxed_in": "r²SCAN+rVV10", "starting_structure": "a measured one from the Crystallography Open Database"}, "ground_state": {"method": "r²SCAN+rVV10", "program": "dft", "energy_above_hull_meV_per_atom": 236, "magnetic_order": "none"}, "notes_on_the_results": {"notes": ["Without the coupling, neither edge is a threefold level that lies clear of the other bands, so no split-off energy is given.", "Spins at the valence edge: the band's two branches lie within 1 meV of each other. Near the zone-boundary point k = (1, 0, 0) they have no splitting that is linear in k, or one with a coefficient under 0.05 eV Å.", "Spins at the conduction edge: the band's two branches lie within 1 meV of each other. Near the zone-boundary point k = (0.5, 0.5, 0) they have no splitting that is linear in k, or one with a coefficient under 0.05 eV Å."]}, "run_times": {"this_property": ["r²SCAN single point, 2 runs (58 atoms): 13 s (16 k-points) and 22 s (80 k-points) on 16 vCPUs (Intel Xeon).", "r²SCAN single point with band energies, 2 runs (58 atoms, 16 k-points): 28 s (bands at 30 k-points) and 51 s (bands at 48 k-points) on 16 vCPUs (Intel Xeon).", "r²SCAN+SOC single point with band energies (58 atoms, 16 k-points, with a search for the band edges over many further k-points): 4.0 min on 16 vCPUs (Intel Xeon).", "Together these used 95 vCPU-minutes."]}}